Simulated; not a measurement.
{"formula": "NbNi6Te2", "space_group": "I4mm", "property": "relaxed structure and formation energy", "method": {"name": "r²SCAN", "program": "dft", "known_error": "On compounds other than oxides and halides in our tests, it missed measured formation enthalpies by 0.06 eV per atom and volumes by 1.6% on average. Its competing phases and elements may have used any of our builds. Put on one zero, their energies agreed within 0.13 meV per atom in nine of ten, but about one magnetic run in fifty ended in another state."}, "notes": ["A learned potential took the relaxation's first steps, and DFT finished it. No distortion of lower symmetry was looked for, except any that an order of spins or orbitals brings, so the crystal may be unstable against one.", "The values with spin–orbit coupling rest on a further run, with no atom moved. All the others leave it out.", "The hull is built from a list of measured and predicted phases of these elements, in the same method. Most of those were relaxed by a learned potential and then loosely by DFT, which in a few left the potential's cell as it was.", "In our tests the cohesive energies of 22 transition metals missed by 0.4 eV per atom on average, and a compound carries its elements' errors in proportion.", "The states at the Fermi level are averaged over about 0.1 eV.", "A label such as Ni1 counts that element's sites, in the structure's order.", "The formation energy is relative to bcc Nb, ferromagnetic fcc Ni and trigonal Te.", "Our list of phases has no other structure of this formula, so none was compared."], "structure": {"cell": {"a": 3.704, "c": 19.441}, "sites": [["Nb", "2a", 0, 0, 0], ["Ni", "2a", 0, 0, 0.19], ["Ni", "2a", 0, 0, 0.4991], ["Ni", "4b", 0, 0.5, 0.0898], ["Ni", "4b", 0, 0.5, 0.4082], ["Te", "2a", 0, 0, 0.3209], ["Te", "2a", 0, 0, 0.6849]], "relaxed_in": "r²SCAN", "before_relaxation": {"source": "a calculated one, made by putting other elements into a structure from the Materials Project or the Crystallography Open Database and relaxing it with the learned potential PET-OMat", "space_group": "I4mm", "cell": {"a": 3.742, "c": 19.483}, "sites": [["Nb", "2a", 0, 0, 0], ["Ni", "2a", 0, 0, 0.1903], ["Ni", "2a", 0, 0, 0.499], ["Ni", "4b", 0, 0.5, 0.0901], ["Ni", "4b", 0, 0.5, 0.4082], ["Te", "2a", 0, 0, 0.3204], ["Te", "2a", 0, 0, 0.6847]]}}, "values": {"formation_energy_eV_per_atom": -0.179, "energy_above_hull_meV_per_atom": 53, "cohesive_energy_eV_per_atom": 4.5, "band_gap_eV": 0.0, "states_at_fermi_level_per_eV_per_atom": 0.56, "unenhanced_sommerfeld_coefficient_mJ_per_K2_per_mol_of_atoms": 1.33, "density_g_per_cm3": 8.72, "volume_Å3_per_atom": 14.82, "magnetic_order": "none", "formation_energy_with_spin_orbit_eV_per_atom": -0.176, "band_gap_with_spin_orbit_eV": 0.0, "states_at_fermi_level_with_spin_orbit_per_eV_per_atom": 0.54, "dimensions_of_bonding": 3, "is_polar": true, "nearest_neighbours_Å": {"Ni–Te": 2.51, "Nb–Ni": 2.55, "Ni–Ni": 2.56}, "neighbours": {"Nb": "12 Ni (4 at 2.55, 4 at 2.57 and 4 at 2.62 Å) [cuboctahedron]", "Ni1": "5 Te (1 at 2.55 and 4 at 2.62 Å) and 4 Ni at 2.69 Å", "Ni2": "8 Ni at 2.56 Å and 4 Nb at 2.62 Å [cuboctahedron]", "Ni3": "2 Nb at 2.55 Å, 8 Ni (2 at 2.56, 4 at 2.62 and 2 at 2.69 Å) and 2 Te at 2.62 Å", "Ni4": "2 Te at 2.51 Å, 6 Ni (2 at 2.56 and 4 at 2.62 Å) and 2 Nb at 2.57 Å", "Te1": "5 Ni (4 at 2.51 and 1 at 2.55 Å)", "Te2": "8 Ni at 2.62 Å"}, "shortest_distances_of_other_pairs_Å": {"Nb–Nb": 3.7}, "lowest_mixture_of_other_formulas": [{"formula": "NbNi2Te3", "space_group": "P2_1/m", "share_of_atoms": 0.444, "formation_energy_eV_per_atom": -0.43, "structure_is_by_analogy": true}, {"formula": "Ni", "share_of_atoms": 0.407}, {"formula": "NbNi3", "space_group": "Pmmn", "share_of_atoms": 0.148, "formation_energy_eV_per_atom": -0.281, "structure_is_from": "the Materials Project"}], "energy_above_that_mixture_meV_per_atom": 53}, "notes_on_the_results": {"notes": ["Through its 5 Te, Ni1 shares edges with 8 Ni, and corners with 16 Ni (Ni–Te–Ni 122 to 176°). Through its 2 Te, Ni3 shares edges with 2 Ni, and corners with 10 Ni (Ni–Te–Ni 60 to 122°). Through its 2 Te, Ni4 shares corners with 8 Ni (Ni–Te–Ni 63 to 133°). That count leaves out Nb.", "No lower state came from starting with parallel or opposed spins."]}, "run_times": {"relaxation_and_ground_state": ["r²SCAN single point, 10 runs (9 atoms): from 13 s (324 k-points, light settings) to 40 s (324 k-points, spin-polarised, light settings) on 4 vCPUs (AMD EPYC), summing to 3.7 min.", "r²SCAN single point, 4 runs (18 atoms, spin-polarised, light settings): from 23 s (162 k-points) to 39 s (200 k-points) on 16 vCPUs (AMD EPYC), summing to 2.1 min.", "r²SCAN relaxation (9 atoms, 288 k-points, 5 steps): 21 s on 4 vCPUs (AMD EPYC).", "r²SCAN single point with band energies (9 atoms, 324 k-points, bands at 157 k-points): 39 s on 4 vCPUs (AMD EPYC).", "r²SCAN single point with density of states (9 atoms, 144 k-points, 1,152-point k-mesh for the density of states): 22 s on 4 vCPUs (AMD EPYC).", "r²SCAN+SOC single point with density of states (9 atoms, 144 k-points, 1,152-point k-mesh for the density of states): 28 s on 16 vCPUs (AMD EPYC).", "Together these used 62 vCPU-minutes."]}}